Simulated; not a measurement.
{"formula": "MgTa2O6", "space_group": "P4_2/mnm", "property": "effective masses", "method": {"name": "r²SCAN without spin–orbit coupling or phonons, as the bare bands' conductivity masses, averaged over each edge's carriers at 300 K", "program": "The DFT code and BoltzTraP2 26.3.1", "known_error": "In our tests against HSE06 with spin–orbit coupling, r²SCAN's mean masses were 8% off for the electrons of 12 semiconductors and 13% off for the holes of nine, which were mostly too light."}, "notes": ["A carrier's mass is the harmonic mean over directions.", "The distance to the next band is the least at one k-point, among the states within 0.1 eV of the edge.", "Coordinates of k are in the reciprocal axes of the conventional cell.", "The remaining notes are on the crystal's structure and ground state.", "A real form can lie above another if it is made at high pressure or temperature. DFT can also misrank two forms, as r²SCAN puts rutile above anatase, and hcp Co above bcc.", "In a wide-gap oxide of Ti, V, Nb, Ta, Mo or W, the gap in r²SCAN is typically 0 to 15% below the measured edge of absorption, by our tests."], "values": {"electron_mass_mₑ": 1.8, "electron_masses_by_direction_mₑ": {"in the ab plane": 3.4, "along c": 0.95}, "electron_density_of_states_mass_mₑ": 4.7, "effective_density_of_conduction_states_at_300_K_per_cm3": 2.6e+20, "conduction_bottom_at": "near k = (0.2, 0, 0)", "distance_to_the_next_conduction_band_eV": 0.4, "hole_mass_mₑ": 2.0, "hole_masses_by_direction_mₑ": {"in the ab plane": 1.8, "along c": 2.5}, "hole_density_of_states_mass_mₑ": 2.0, "effective_density_of_valence_states_at_300_K_per_cm3": 7e+19, "valence_top_at": "Γ", "distance_to_the_next_valence_band_eV": 0.26}, "structure": {"cell": {"a": 4.724, "c": 9.191}, "sites": [["Mg", "2a", 0, 0, 0], ["Ta", "4e", 0, 0, 0.3322], ["O", "4f", 0.3106, 0.3106, 0], ["O", "8j", 0.2977, 0.2977, 0.3244]], "relaxed_in": "r²SCAN", "starting_structure": "a measured one from the Crystallography Open Database"}, "ground_state": {"method": "r²SCAN", "program": "dft", "energy_above_hull_meV_per_atom": 6, "magnetic_order": "none"}, "notes_on_the_results": {"notes": ["The remaining notes are on the crystal's structure and ground state.", "The crystal lies 6 meV per atom above another structure of this formula, one built by analogy with a form of CdTa₂O₆, in space group Pbcn."]}, "run_times": {"this_property": ["r²SCAN single point with band energies, 3 runs (18 atoms, 75 k-points): from 7 s (bands at 9 k-points) to 11 s (bands at 40 k-points) on 4 vCPUs, summing to 27 s.", "r²SCAN single point with band energies, 4 runs (18 atoms, 75 k-points): from 13 s to 26 s (both of those: bands at 320 k-points) on 16 vCPUs, summing to 73 s.", "BoltzTraP2, band interpolation and Boltzmann transport (18 atoms, 4 bands, 447 irreducible k-points): 11 s on 4 vCPUs (AMD EPYC).", "Together these used 22 vCPU-minutes."]}}